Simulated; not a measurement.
{"formula": "Na5CoO4", "space_group": "Pbca", "property": "band gap", "method": {"name": "HSE06, without phonons or spin–orbit coupling", "program": "dft", "known_error": "In our tests on 44 magnetic insulators of 3d metals, HSE06 missed the measured gap, mostly an edge of absorption, by 0.7 eV on average, and was usually too wide."}, "notes": ["Excitations within a partly filled d shell can absorb light far below this gap.", "Coordinates of k are in the reciprocal axes of the conventional cell.", "The remaining notes are on the crystal's structure and ground state.", "r²SCAN+U can choose the wrong magnetic order, or give one to a crystal that really has none."], "values": {"band_gap_eV": 3.09, "gap_type": "direct", "valence_top_at": "Γ", "conduction_bottom_at": "Γ", "least_direct_gap_eV": 3.09, "sizes_of_the_largest_moments_within_atomic_spheres_μB": {"Co": 2.84, "O": 0.21}}, "structure": {"cell": {"a": 5.924, "b": 17.776, "c": 10.278}, "sites": [["Na", "8c", 0.0799, 0.1402, 0.1998], ["Na", "8c", 0.0765, 0.065, 0.9374], ["Na", "8c", 0.0833, 0.5017, 0.1603], ["Na", "8c", 0.1046, 0.6714, 0.8267], ["Na", "8c", 0.1034, 0.7478, 0.5785], ["Co", "8c", 0.1738, 0.1229, 0.4597], ["O", "8c", 0.1404, 0.6206, 0.0432], ["O", "8c", 0.1892, 0.5469, 0.3651], ["O", "8c", 0.2347, 0.7115, 0.3707], ["O", "8c", 0.2431, 0.6244, 0.6373]], "relaxed_in": "r²SCAN+U (U = 2.3 eV on Co)", "starting_structure": "a measured one from the Crystallography Open Database"}, "ground_state": {"method": "r²SCAN+U", "program": "dft", "energy_above_hull_meV_per_atom": 1, "band_gap_eV": 1.74, "magnetic_order": "antiferromagnetic"}, "notes_on_the_results": {"notes": ["The conduction bands are as low at the zone-boundary point k = (0.5, 0, 0.5), to within 0.01 eV."]}, "run_times": {"this_property": ["HSE06 single point with band energies (80 atoms, 6 k-points, bands at 1 k-point, spin-polarised): 6.4 min on 32 vCPUs (Intel Xeon)."]}}